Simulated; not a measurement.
{"formula": "Y2MnAuC", "space_group": "P4/mmm", "property": "altermagnetism and spin splitting", "method": {"name": "r²SCAN", "program": "dft", "known_error": "Its classing of a given order agreed with a second analysis for all 137 antiferromagnets in our tests, so it is as sure as the calculated order and structure."}, "notes": ["In the calculated order, spins are opposed in all of the Mn–Mn pairs at 3.91 Å and in none at 4.94 Å. The real crystal's pattern can be another.", "The values leave out spin–orbit coupling.", "The remaining notes are on the crystal's structure and ground state.", "r²SCAN can give a metal moments that are too large, or that the real one lacks, and can choose the wrong order."], "structure": {"cell": {"a": 4.942, "c": 3.911}, "sites": [["Y", "2e", 0, 0.5, 0.5], ["Mn", "1a", 0, 0, 0], ["Au", "1c", 0.5, 0.5, 0], ["C", "1b", 0, 0, 0.5]], "relaxed_in": "r²SCAN", "starting_structure": "a calculated one from the Alexandria database"}, "values": {"is_altermagnet": false, "largest_spin_moment_within_a_sphere_μB": 3.02}, "ground_state": {"method": "r²SCAN", "program": "dft", "energy_above_hull_meV_per_atom": 0, "magnetic_order": "antiferromagnetic"}, "notes_on_the_results": {"notes": ["It isn't an altermagnet, since a translation takes one spin's atoms to the other's, which makes the two spins' bands the same at every k-point. None of the orders that were searched is one."]}}